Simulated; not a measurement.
{"formula": "FrLuMo2O8", "space_group": "P-3m1", "property": "lattice thermal conductivity", "of": {"temperature_K": 300}, "method": {"name": "the phonons' Boltzmann equation with three-phonon, four-phonon and isotope scattering, and wave-like tunnelling between branches, on forces from r²SCAN+U", "program": "The DFT code, phono3py 4.13 and FourPhonon 1.3, with our own scripts for the force constants", "known_error": "In our tests near 300 K, some in PBEsol, crystals that were too anharmonic for this method or had imaginary modes came out at 0.3 to 4 times the measured value."}, "notes": ["The crystal is taken as perfectly ordered, and any mixing of its elements on one kind of site, as in a solid solution, would usually lower the conductivity, and greatly if their masses differ widely.", "An element's sites are numbered in the order in which the structure lists them.", "Fr is taken as one isotope, and the defects that radioactive decay leaves in a real crystal, which lower its conductivity, are left out.", "Wavevectors q are in the reciprocal axes of the conventional cell.", "The vibrations are calculated without spin–orbit coupling, which can shift them with such heavy atoms.", "The remaining notes are on the crystal's structure and ground state.", "Nearly all the compounds of Fr from which the hull is built are copies of like elements' compounds, so a missing competing phase is likelier than usual.", "In our tests on oxides, the gap in r²SCAN with a U missed measured ones by 0.5 eV on average, and was about as often too wide as too narrow.", "With spin–orbit coupling a gap in r²SCAN+U is usually too narrow, so it needn't be nearer the real one than the gap without."], "caution": "Some of these results are doubtful; see the notes after them.", "structure": {"cell": {"a": 5.968, "c": 8.382}, "sites": [["Fr", "1a", 0, 0, 0], ["Lu", "1b", 0, 0, 0.5], ["Mo", "2d", "1/3", "2/3", 0.2763], ["O", "2d", "1/3", "2/3", 0.0707], ["O", "6i", 0.1699, 0.8301, 0.3435]], "relaxed_in": "r²SCAN+U (U = 2.7 eV on Mo)", "starting_structure": "a guess, made by putting other elements into another crystal's structure, with its cell estimated from like compounds, by learned potentials and a fit to DFT's volumes"}, "values": {"conductivity_W_per_m_K": null}, "ground_state": {"method": "r²SCAN+U", "program": "dft", "energy_above_hull_meV_per_atom": 7, "magnetic_order": "none"}, "notes_on_the_results": {"notes": ["The conductivity isn't settled, since the calculation gives its phonons a mean width of 24.2% of their frequencies, counting none as over 100%, which is too wide for the method, whose limit is 8%. That width may be the method's error, since the crystal has stiff bonds, with phonons up to 974 cm⁻¹, and where such bonds swing, as in a molecular ion, this method can overstate four-phonon scattering. Without four-phonon scattering, whose calculated rates are unsure once they are so high, the mean width would be 7.5%. The fitted force constants give no imaginary phonon.", "The solution itself came to 0.56 W/(m K), as a mean over directions. That and the figures below may be far off, and count as no values. In our tests, crystals that were too anharmonic mostly came out at 0.4 to 0.9 times their measured conductivities, but CuI at 4 times. The force constants were fitted to the forces in 90 randomly displaced supercells, with Born charges found by perturbation theory with r²SCAN+U.", "By direction, the solution came to 0.61 W/(m K) in the plane of a and b, and 0.45 along c.", "The heat capacity is 1.49 MJ/(m³ K). In displacements as large as classical thermal motion's, the cubic forces are 15% of the harmonic ones. The strongest bonds set that figure, which says little of a loosely held atom. Over all the modes, most of which carry little heat, the phonons' widths are on average 24.2% of their frequencies, and would be 7.5% without four-phonon scattering. Four-phonon collisions make 53% of the scattering of those that carry the heat.", "Half of the heat is carried by phonons below 46 cm⁻¹, and nine tenths below 322, in a spectrum that reaches 974 and whose widest gap runs from 376 to 808. Half is carried by free paths of over 0.92 nm, in modes that hold 4.4% of the heat capacity. Half is carried by phonons that are faster than 1.6 km/s, and half by those that live longer than 0.67 ps. These medians follow whichever modes still carry the heat, so more scattering can raise them.", "By frequency, in steps of 50 cm⁻¹ from zero, the shares of the heat are 54, 18, 7, 4, 0, 4, 8 and 2%, with 4% above 400. By branch, counted from the lowest at each wavevector, the first 6 carry 12, 16, 19, 5, 5 and 5%, and the other 30 together 38%.", "These are the 8 modes with the largest shares of the heat on this mesh of 847 wavevectors, each with its number of equivalent wavevectors, its frequency, speed and lifetime, and their joint share: branch 3 at q = (1/11, 0, 0), ×6, 22 cm⁻¹, 3.4 km/s, 5.2 ps, 6.0%; branch 2 at q = (1/11, 0, 0), ×6, 11 cm⁻¹, 1.7 km/s, 11 ps, 3.4%; branch 3 at q = (0, 0, 1/7), ×2, 14 cm⁻¹, 2.3 km/s, 17 ps, 3.3%; branch 3 at q = (0, 1/11, 1/7), ×6, 25 cm⁻¹, 2.9 km/s, 3.2 ps, 2.5%; branch 1 at q = (1/11, 0, 0), ×6, 10 cm⁻¹, 1.7 km/s, 7.5 ps, 2.2%; branch 3 at q = (1/11, 0, 1/7), ×6, 26 cm⁻¹, 2.9 km/s, 2.6 ps, 2.0%; branch 2 at q = (0, 1/11, 1/7), ×6, 16 cm⁻¹, 1.6 km/s, 6.3 ps, 1.5%; branch 1 at q = (0, 0, 1/7), ×2, 10 cm⁻¹, 1.7 km/s, 13 ps, 1.5%. The modes nearest Γ also stand for the longer waves that the mesh misses, so their shares, and those of the lowest frequencies, depend on the mesh. The four-phonon rates are sampled at random, so the lifetime and share of a mode that is scattered mostly that way can be far off.", "It would be 80% higher without four-phonon scattering, the same with one isotope of each element, and 1% lower by relaxation times, which treat every collision as resisting the flow. Tunnelling between modes gives 65% of it, or 0.36 W/(m K), which is left out of the shares of the heat above. Our own correction for the longest sound waves, which phono3py's mesh samples poorly, gives 4% of the conductivity. In grains of 100 nm, whose walls scatter every phonon, it is 0.55 W/(m K), or 98% as much. That includes 0.36 W/(m K) of tunnelling, which was calculated again with the walls' scattering added to the modes' widths. Of the heat in those grains, tunnelling aside, half is carried below 48 cm⁻¹ and nine tenths below 326, and the lowest three branches carry 44%. With tunnelling, the conductivity within such a grain is 0.60 W/(m K) along a, 0.60 along b and 0.43 along c. Tunnelling isn't calculated again for the mean values without four-phonon scattering and with one isotope of each element, but is held at 0.36 W/(m K).", "By the fitted force constants, the lowest optical mode at Γ is 28 cm⁻¹, moving the atoms mostly perpendicular to c, with 100% of its kinetic energy on O (100% on O2); and the lowest mode of the waves that double the cell, at L, is 22 cm⁻¹, moving the atoms mostly perpendicular to c, with 70% of its kinetic energy on Fr and 25% on O (23% on O2). Under 40 cm⁻¹ the fit can be off by tens of cm⁻¹, and can hide a weak instability. A mode can be low because its atoms are heavy, so these shares needn't show which atom is held most loosely.", "At 300 K its phonons are strongly damped. Heat then also shifts their frequencies, which is left out, and can change the value by a third or more. The widths and the four-phonon share may be too high, and the conductivity too low, since the crystal has stiff bonds, with phonons up to 974 cm⁻¹, and where such bonds swing, as in a molecular ion, this method can overstate four-phonon scattering.", "A separate calculation of its harmonic spectrum, by frozen waves, found no imaginary mode at its own wavevectors.", "The remaining notes are on the crystal's structure and ground state.", "The crystal lies 7 meV per atom above another structure of this formula, one built by analogy with a form of CsTmMo₂O₈, in space group P2/c."]}, "run_times": {"this_property": ["Drawing of randomly displaced supercells: 1 s on 4 vCPUs (AMD EPYC).", "r²SCAN+U single point, 42 runs (60 atoms): from 39 s to 89 s (both of those: 4 k-points) on 16 vCPUs (Intel Xeon), summing to 38 min.", "r²SCAN+U single point, 52 runs: from 63 s (36 atoms, 4 k-points) to 6.0 min (60 atoms, 2 k-points) on 4 vCPUs (Intel Xeon), summing to 2.2 h.", "r²SCAN+U DFPT permittivity and Born charges with their ground state (12 atoms, 36 k-points, 48-point k-mesh for the field's response in a reduced basis, 288-point k-mesh for the sum of the electric susceptibility): 2.4 min on 16 vCPUs (Intel Xeon).", "phono3py and FourPhonon, phonon Boltzmann transport with three-phonon scattering and randomly sampled four-phonon processes, after a fit of force constants to given forces (12 atoms, 847 three-phonon q-points): 4.5 min on 16 vCPUs (AMD EPYC).", "Together these used 21 vCPU-hours."]}}